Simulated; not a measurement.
{"formula": "NaSmTe2", "space_group": "R-3m", "property": "pair of antisites", "of": {"defect": "Na and Sm on each other's sites", "charge": 0}, "method": {"name": "r²SCAN+rVV10 supercell, relaxed in a fixed cell", "program": "our DFT code", "known_error": "It wasn't checked against measurement; in our tests larger cells changed it by up to 0.52 eV, and may change it by more where the two atoms aren't neighbours or leave their sites."}, "notes": ["Two nearby atoms of unlike elements, from among Na, Sm and Te, were exchanged in a supercell of 64 atoms that repeats every 12.7 Å, and all atoms were relaxed in the fixed cell.", "Only the neutral defect was calculated, though in a crystal with a gap a charged one may cost less.", "The values leave out spin–orbit coupling.", "The remaining notes are on the crystal's structure and ground state.", "Sm is calculated as trivalent, with its 4f electrons held in the core, so their moment and levels are left out. Its PAW file is pslibrary's, regenerated with an added f projector that was set by agreement with VASP.", "Sm's empty 4f level may really lie below the conduction band, and narrow the gap.", "The gap in r²SCAN+rVV10 is typically 20 to 30% too narrow, by our tests.", "With spin–orbit coupling a gap in r²SCAN+rVV10 is usually too narrow, so it needn't be nearer the real one than the gap without.", "The ground state's values with spin–orbit coupling are our DFT code's without it, plus the changes that VASP finds in r²SCAN, since our DFT code can't add it with our PAW files that hold 4f electrons in the core."], "caution": "The crystal's structure or ground state is in some doubt; see the notes after the results.", "values": {"energy_to_exchange_two_nearby_atoms_eV": 0.86}, "structure": {"cell": {"a": 4.469, "c": 22.27}, "sites": [["Na", "3a", 0, 0, 0], ["Sm", "3b", 0, 0, 0.5], ["Te", "6c", 0, 0, 0.2467]], "relaxed_in": "r²SCAN+rVV10", "starting_structure": "a calculated one from the Materials Project"}, "ground_state": {"method": "r²SCAN+rVV10", "program": "our DFT code", "energy_above_hull_meV_per_atom": 0, "magnetic_order_without_4f_moments": "none"}, "notes_on_the_results": {"notes": ["The cheapest pair that stays exchanged is Na–Sm (4.52 Å), whose exchange takes 0.86 eV.", "The mean distance to the atoms that were nearest to each site goes from 3.22 to 3.15 Å with Sm on Na's site (6 Te) and from 3.14 to 3.22 Å with Na on Sm's site (6 Te).", "The crystal's gap in r²SCAN+rVV10 is 1.38 eV, and the swap leaves no level deep in it, and no free electrons or holes.", "A learned potential (PET-OMat) gave DFT its first guesses, and found no other low minimum by pushing the atoms around this pair, leaving aside any in which it goes back. Also relaxed: Na–Te (5.51 Å), 5.83 eV higher; Sm–Te (5.46 Å), 9.32 eV higher. Na–Te (3.22 Å), Sm–Te (3.14 Å) and Sm–Te (5.64 Å) don't count, since on relaxing one of the two atoms goes back to its own site. A further pair was relaxed only with that potential, which puts Na–Te (5.49 Å) higher, though it can misrank them.", "The remaining notes are on the crystal's structure and ground state.", "The ground state's band edges weren't searched for again with spin–orbit coupling, so its gap with that may be too wide."]}, "run_times": {"this_property": ["The learned potential PET-OMat, relaxations of a supercell with an antisite pair, 2 runs (64 atoms): 68 s (3 defect positions) and 71 s (4 defect positions) on 16 vCPUs.", "Our DFT code, r²SCAN+rVV10 relaxation in a fixed cell, 9 runs (64 atoms, 4 k-points): from 25 s (7 steps) to 8.7 min (35 steps) on 16 vCPUs, summing to 23 min.", "Our DFT code, r²SCAN+rVV10 single point, 14 runs (64 atoms): from 14 s to 3.9 min (both of those: 4 k-points, spin-polarised) on 16 vCPUs, summing to 22 min.", "Our DFT code, r²SCAN+rVV10 single point, 2 runs (4 atoms): 8 s (64 k-points) and 12 s (432 k-points) on 4 vCPUs (Intel Xeon).", "Together these used 12 vCPU-hours.", "Its runs, timed or not, include those on the perfect crystal."]}}